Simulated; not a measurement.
{"formula": "AuSn4Sb", "space_group": "Cmcm", "property": "orbital make-up of the electronic states", "method": {"name": "r²SCAN, with Löwdin's projections of the states", "program": "our DFT code", "known_error": "In our tests on 61 crystals, our DFT code and VASP agreed within 0.05 eV on a centre and 1 point on a share nine times in ten, but another choice of orbitals often changes a share by 10 to 60% of itself, and typically moves a centre by 0.1 eV, or by 0.3 for an early metal's d and 0.7 for a metal's p."}, "notes": ["Our DFT code projects the states on free atoms' orbitals, made orthogonal by Löwdin's method, and our own script averages over energy, so counts and shares are approximate.", "A shell's centre is the mean energy of the middle 80% of its filled states, over all its element's atoms, and its marks are the means around their 10% and 90% points. Its count includes its share of the bonds, so a formally empty shell has one too.", "Energies are from the Fermi level, and states are counted down to −12 eV, or −17 for Sn 5s, Sn 5p, Sb 5s and Sb 5p. A shell may have gaps between its marks, so its centre is a mean and needn't be a level. Weight in a distant band can pull a mark far out, and the centre too.", "Densities of states are of both spins, and are converged to about 5%, except beside narrow peaks and in dips. Those at the Fermi level are averaged over about 0.1 eV, so beside a steep edge they take in its tail.", "The rest of the states lies in shells that aren't named, such as most elements' outer s, or in no orbital, as between the atoms. Most metals' empty p shells aren't projected on, so their neighbours' counts and shares take in part of that weight.", "These states are calculated without spin–orbit coupling, which would split Au 5d, Sb 5p and Sn 5p.", "The remaining notes are on the crystal's structure and ground state.", "r²SCAN puts grey tin, the reference for Sn, about 0.1 eV per atom too far below white tin, the metal (against the real difference in Mehl et al., arXiv:2010.07168). So a metal's formation energy can be about 0.1 eV too high for each Sn atom, as our fit to measured intermetallics also finds, with a wide scatter. That changes its energy above the hull only where elemental Sn is a competing phase."], "structure": {"cell": {"a": 6.065, "b": 17.785, "c": 5.872}, "sites": [["Au", "4c", 0, 0.1481, 0.25], ["Sn", "4c", 0, 0.3015, 0.25], ["Sn", "4c", 0, 0.6702, 0.25], ["Sn", "8g", 0.2473, 0.5131, 0.25], ["Sb", "4c", 0, 0.8472, 0.25]], "relaxed_in": "r²SCAN", "starting_structure": "a calculated one from the Alexandria database"}, "values": {"filled_shells": {"Au 5d": {"electrons_per_atom": 9.6, "centre_eV": -4.9, "lower_mark_eV": -6.0, "upper_mark_eV": -3.6}, "Sn 5s": {"electrons_per_atom": 1.6, "centre_eV": -7.03, "lower_mark_eV": -10.1, "upper_mark_eV": -2.4}, "Sn 5p": {"electrons_per_atom": 2.5, "centre_eV": -3.27, "lower_mark_eV": null, "upper_mark_eV": -0.6}, "Sb 5s": {"electrons_per_atom": 1.8, "centre_eV": -9.0, "lower_mark_eV": -10.9, "upper_mark_eV": -3.3}, "Sb 5p": {"electrons_per_atom": 3.2, "centre_eV": -2.88, "lower_mark_eV": -6.8, "upper_mark_eV": -0.5}}, "states_at_the_fermi_level_per_eV_per_atom": 0.43, "mean_states_per_eV_per_atom_in_ranges_from_the_fermi_level": {"−1.5 to 0 eV": 0.51, "−0.3 to 0 eV": 0.44, "0 to 0.3 eV": 0.45, "0 to 1.5 eV": 0.43}, "shares_at_the_fermi_level_percent": {"Sn 5p": 58, "Sb 5p": 21, "Sn 5s": 10, "Au 5d": 3, "Sb 5s": 2, "the rest": 6}, "states_at_the_fermi_level_per_eV_per_atom_of_its_element": {"Au 5d": 0.089, "Sn 5s": 0.065, "Sn 5p": 0.37, "Sb 5s": 0.042, "Sb 5p": 0.54}}, "ground_state": {"method": "r²SCAN", "program": "our DFT code", "energy_above_hull_meV_per_atom": 118, "magnetic_order": "none"}, "notes_on_the_results": {"notes": ["Part of Sn 5p lies far down, among the s bands, which pull its lower mark down to −8.4 eV, so that isn't given as a value.", "Within 1.5 eV of the Fermi level the density of states, per eV and atom and averaged over about 0.1 eV, is highest (0.56) at −1.15 eV. Within 1.5 eV of the Fermi level it is lowest (0.40) at +1.30 eV.", "The remaining notes are on the crystal's structure and ground state.", "The crystal's relaxation began in space group C2/c with 12 atoms in the primitive cell, and ended within 0.03 Å of the higher symmetry of space group Cmcm."]}, "run_times": {"this_property": ["Our DFT code, r²SCAN single point with density of states (12 atoms, 6×6×6 k-mesh, 1,584-point k-mesh for the density of states): 69 s on 16 vCPUs (AMD EPYC)."]}}